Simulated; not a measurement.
{"formula": "Tb2MgGe2", "space_group": "P4/mbm", "property": "surface energy and work function", "of": {"face": "(1 0 0)", "terminations": ["Mg, with Ge at 0.89 Å beneath it as cut", "Ge, with Tb at 0.41 Å beneath it as cut"]}, "method": {"name": "r²SCAN on a slab", "program": "our DFT code", "known_error": "In our r²SCAN tests, work functions were 0.2 eV too low on average and up to 0.7 (37 faces of 16 crystals), and five elements' mean surface energies within 21% of measurement; compounds' are untested."}, "notes": ["The surface stress is rough: in our test on one face of a metal, it went from 0.8 to 1.9 N/m with the mesh and the thickness.", "The slab's two sides differ, so its energy and stress are their means, and any pair of numbers is in the order of the terminations.", "The slab is bare and stoichiometric. A learned potential (PET-OMat) chose its cut and starting positions, from which r²SCAN relaxed it, with its middle held. A reconstruction may have been missed, and no other thickness was tried.", "The remaining notes are on the crystal's structure and ground state.", "Tb is calculated as trivalent, with its 4f electrons held in the core, so their moment and levels are left out. Its PAW file is pslibrary's, regenerated with an added f projector that was set by agreement with VASP."], "structure": {"cell": {"a": 7.272, "c": 4.245}, "sites": [["Tb", "4g", 0.178, 0.678, 0], ["Mg", "2b", 0, 0, 0.5], ["Ge", "4h", 0.3778, 0.8778, 0.5]], "relaxed_in": "r²SCAN", "starting_structure": "a calculated one from the Materials Project", "slab": {"atoms": 20, "thickness_A": 14.5, "surface_cell": {"a": 4.25, "b": 7.27, "gamma": 90.0}}}, "values": {"mean_surface_energy_J_per_m2": 1.28, "work_function_eV": [3.88, 3.85], "mean_tensile_surface_stress_averaged_over_directions_N_per_m": 0.8, "outer_atoms_move_out_from_slab_middle_A": [{"Mg": -0.06}, {"Ge": -0.12}]}, "ground_state": {"method": "r²SCAN", "program": "our DFT code", "energy_above_hull_meV_per_atom": 0, "magnetic_order_without_4f_moments": "none"}, "notes_on_the_results": {"notes": ["The cut breaks 13.0 Tb–Ge (3.07 Å), 13.0 Tb–Mg (3.42 Å), 6.5 Mg–Ge (2.89 Å), 3.2 Ge–Ge (2.51 Å) and 3.2 Tb–Tb (3.66 Å) bonds per nm², for the two new faces together.", "Another cut of this face gives 1.29 J/m²."]}, "run_times": {"this_property": ["The learned potential PET-OMat, first guess at the structure, which DFT may not use (10 atoms): 10 s on 4 vCPUs (AMD EPYC).", "The learned potential PET-OMat, screening and relaxations of candidate slabs, 4 runs (at most 112 atoms): from 32 s (1 face) to 2.0 min (12 faces) on 16 vCPUs (AMD EPYC), summing to 3.9 min.", "Our DFT code, r²SCAN relaxation in a fixed cell, 2 runs (cell with vacuum): 2.5 min (20 atoms, 45 k-points, 5 steps) and 3.6 min (30 atoms, 36 k-points, 4 steps) on 4 vCPUs (Intel Xeon 6975P-C).", "Our DFT code, r²SCAN relaxation in a fixed cell (40 atoms, 27 k-points, cell with vacuum, 5 steps): 5 s on one H100 GPU.", "Our DFT code, r²SCAN single point, 3 runs: from 9 s (10 atoms, 936 k-points) to 1.7 min (30 atoms, 78 k-points, cell with vacuum) on 16 vCPUs (AMD EPYC), summing to 2.6 min.", "Our DFT code, r²SCAN single point (40 atoms, 52 k-points, cell with vacuum): 5 s on one H100 GPU.", "Our DFT code, r²SCAN single point, 2 runs: 47 s (10 atoms, 1,014 k-points) and 2.1 min (20 atoms, 468 k-points) on 4 vCPUs.", "Our DFT code, r²SCAN relaxation in a fixed cell, 2 runs (30 atoms, cell with vacuum): 34 s (25 k-points, 6 steps) and 61 s (36 k-points, 5 steps) on 16 vCPUs (AMD EPYC).", "Our DFT code, r²SCAN single point, 3 runs: from 13 s (10 atoms, 1,024 k-points) to 45 s (30 atoms, 64 k-points, cell with vacuum) on 16 vCPUs (AMD EPYC), summing to 1.7 min.", "Together these used 3.2 vCPU-hours and 9 s of an H100.", "These runs were for 5 cuts of its faces together."]}}